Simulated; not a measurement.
{"formula": "Sc4RuRh2Sn", "space_group": "R-3m", "property": "relaxed structure and formation energy", "method": {"name": "r²SCAN", "program": "dft", "known_error": "On alloys and other crystals with few anions or none in our tests, it missed measured formation enthalpies by 0.05 eV per atom and volumes by 1.5% on average. Its competing phases and elements may have used any of our builds. Put on one zero, their energies agreed within 0.13 meV per atom in nine of ten, but about one magnetic run in fifty ended in another state."}, "notes": ["A learned potential took the relaxation's first steps, and DFT finished it. No distortion of lower symmetry was looked for, except any that an order of spins or orbitals brings, so the crystal may be unstable against one.", "The values with spin–orbit coupling rest on a further run, with no atom moved. All the others leave it out.", "The hull is built from a list of measured and predicted phases of these elements, in the same method. Most of those were relaxed by a learned potential and then loosely by DFT, which in a few left the potential's cell as it was.", "In our tests the cohesive energies of 22 transition metals missed by 0.4 eV per atom on average, and a compound carries its elements' errors in proportion.", "The states at the Fermi level are averaged over about 0.1 eV.", "A label such as Sc1 counts that element's sites, in the structure's order.", "The formation energy is relative to hcp Sc (ferromagnetic in r²SCAN, unlike the real metal; the moments lower that metal by about 40 meV per Sc atom), hcp Ru, fcc Rh and grey Sn.", "Our list of phases has no other structure of this formula, so none was compared.", "r²SCAN puts grey tin, the reference for Sn, about 0.1 eV per atom too far below white tin, the metal (against the real difference in Mehl et al., arXiv:2010.07168). So a metal's formation energy can be about 0.1 eV too high for each Sn atom, as our fit to measured intermetallics also finds, with a wide scatter. That changes its energy above the hull only where elemental Sn is a competing phase."], "values": {"formation_energy_eV_per_atom": -0.813, "energy_above_hull_meV_per_atom": 78, "cohesive_energy_eV_per_atom": 5.38, "band_gap_eV": 0.0, "states_at_fermi_level_per_eV_per_atom": 0.37, "unenhanced_sommerfeld_coefficient_mJ_per_K2_per_mol_of_atoms": 0.88, "density_g_per_cm3": 7.01, "volume_Å3_per_atom": 17.93, "magnetic_order": "none", "formation_energy_with_spin_orbit_eV_per_atom": -0.811, "band_gap_with_spin_orbit_eV": 0.0, "states_at_fermi_level_with_spin_orbit_per_eV_per_atom": 0.37, "dimensions_of_bonding": 3, "is_polar": false, "nearest_neighbours_Å": {"Sc–Ru": 2.68, "Sc–Rh": 2.72, "Sc–Sn": 2.92}, "neighbours": {"Sc1": "1 Ru at 2.68 Å, 4 Rh (3 at 2.79 and 1 at 3.16 Å), 3 Sn at 2.92 Å and 6 Sc (3 at 3.25 and 3 at 3.57 Å)", "Sc2": "4 Rh (1 at 2.72 and 3 at 2.87 Å), 3 Ru at 2.80 Å, 1 Sn at 3.03 Å and 6 Sc (3 at 3.15 and 3 at 3.25 Å)", "Ru": "8 Sc (2 at 2.68 and 6 at 2.80 Å) [cube]", "Rh": "8 Sc at 2.72 to 3.16 Å, 3 Ru at 3.27 Å and 3 Sn at 3.32 Å", "Sn": "8 Sc (6 at 2.92 and 2 at 3.03 Å) and 6 Rh at 3.32 Å"}, "lowest_mixture_of_other_formulas": [{"formula": "Sc4RuRh3", "space_group": "I4/mmm", "share_of_atoms": 0.5, "formation_energy_eV_per_atom": -0.98, "structure_is_by_analogy": true}, {"formula": "Sc5Sn3", "space_group": "P6_3/mcm", "share_of_atoms": 0.2, "formation_energy_eV_per_atom": -0.753, "structure_is_from": "the Materials Project"}, {"formula": "Sc6RuRh5", "space_group": "Cmmm", "share_of_atoms": 0.15, "formation_energy_eV_per_atom": -1.016, "structure_is_from": "Alexandria"}, {"formula": "ScRuSn", "space_group": "I4/mmm", "share_of_atoms": 0.15, "formation_energy_eV_per_atom": -0.657, "structure_is_from": "OQMD"}], "energy_above_that_mixture_meV_per_atom": 78}, "structure": {"cell": {"a": 4.63, "c": 23.173}, "sites": [["Sc", "6c", 0, 0, 0.1155], ["Sc", "6c", 0, 0, 0.3693], ["Ru", "3a", 0, 0, 0], ["Rh", "6c", 0, 0, 0.2518], ["Sn", "3b", 0, 0, 0.5]], "relaxed_in": "r²SCAN", "before_relaxation": {"source": "a calculated one from the Alexandria database", "space_group": "R-3m", "cell": {"a": 4.656, "c": 23.235}, "sites": [["Sc", "6c", 0, 0, 0.1157], ["Sc", "6c", 0, 0, 0.3694], ["Ru", "3a", 0, 0, 0], ["Rh", "6c", 0, 0, 0.2513], ["Sn", "3b", 0, 0, 0.5]]}}, "notes_on_the_results": {"notes": ["No lower state came from starting with parallel or opposed spins."]}, "run_times": {"relaxation_and_ground_state": ["The learned potential PET-MAD, first guess at the structure, which DFT may not use (8 atoms): 11 s on 4 vCPUs (AMD EPYC).", "r²SCAN single point, 9 runs: from 5 s (8 atoms, 64 k-points, spin-polarised) to 18 s (16 atoms, 128 k-points, spin-polarised, light settings) on 4 vCPUs (AMD EPYC), summing to 92 s.", "r²SCAN single point, 2 runs (16 atoms, 128 k-points, spin-polarised, light settings): 15 to 20 s each on 16 vCPUs.", "r²SCAN relaxation (8 atoms, 256 k-points, 5 steps): 11 s on 4 vCPUs (AMD EPYC).", "r²SCAN single point with band energies (8 atoms, 338 k-points, bands at 154 k-points): 22 s on 4 vCPUs (AMD EPYC).", "r²SCAN single point with density of states (8 atoms, 196 k-points, 1,568-point k-mesh for the density of states): 15 s on 4 vCPUs (AMD EPYC).", "r²SCAN+SOC single point with density of states (8 atoms, 196 k-points, 1,568-point k-mesh for the density of states): 19 s on 16 vCPUs (AMD EPYC).", "Together these used 24 vCPU-minutes."]}}